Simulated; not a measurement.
{"fragment": "CH3CHI", "formula": "C2H4I", "covered_by": "O*, 10 in the cell, or 9.8 a nm²", "face": "Ru(0001)", "about": "Part of a network of reactions for the thermal atomic layer deposition of Ru on itself. The slab was cut from the crystal at rev-vdW-DF2's lattice (a = 2.711, c = 4.276 Å), and is 6.4 Å thick, with its lowest 50% of atoms held. In rev-vdW-DF2's tests of this slab with Cl, CO and an adatom, a finer k-mesh than the energies' moved an energy of adsorption by up to 0.01 eV (0.5%), a wider cell (where the site was the same) by 0.01 eV (0.6%), and more held layers by 0.07 eV (3.3%), where the percentages are of those energies' mean size.", "method": "Plane-wave PAW DFT in our DFT code. rev-vdW-DF2 made the structures and vibrations, from starts that learned potentials proposed, and r²SCAN+rVV10, optB88-vdW and RPBE are single points on those structures. optB88-vdW is close kin to rev-vdW-DF2, so their agreement shows little. RPBE has no dispersion, so it binds large fragments too weakly, to the slab and to each other. A star marks what is adsorbed. Energies are electronic, with no zero-point energy unless they say so. PET-MAD ran with D3 dispersion. The slab is Ru64, with its lowest 32 atoms held, in a cell of 1.02 nm² by 25 Å, with a dipole correction. Its k-mesh is 2×2 shifted for structures and 3×3 shifted for energies, which are extrapolated from a Gaussian smearing of 0.2 eV. Each energy had a search for lower electronic states. rev-vdW-DF2's also tested for a magnet, and the other methods have spin only where it found one. In a bond or a structure the slab's atoms are marked (s) and the layer's (l), and z is from the slab's highest atom under the layer alone. Atoms count as bonded within 1.22 times the sum of their covalent radii plus 0.1 Å, and hollows of different stacking aren't told apart. Wavenumbers are with the slab held still, so by the reduced mass the stretch of a bond to one of its atoms is too low, by up to about half where that atom is much the lighter. The layer is held still too, so the stretch of a heavy atom's bond to one of its light atoms can be several times too low. The layer's copies are spectators, and whatever the equation names is added to them. Every structure has that same count, which stay whole on the slab but are arranged anew, and its energy is taken against the layer alone, as its own search arranged it, which needn't be the lowest way. What is added can squeeze the spectators into the rest of a small cell, which can cost more than on a wide face at this coverage. Only a metal atom that is added, bare or in a complex, may bond to spectators, and not if one of its ligands is their like. Any other bond to one counts as another species, and so as another step. Whether such a layer would form, or last at a process's temperature, isn't tested here.", "the_layer_alone_in_rev-vdW-DF2": {"copies_by_their_bonds": {"O to 3 Ru": 10}}, "known_errors": ["Against 9 binding energies of H, O and small molecules on Ru, Rh and Ir, derived from measurements, the mean absolute error was 0.33 eV (29% of the mean size) in rev-vdW-DF2, 0.49 (43%) in r²SCAN+rVV10, 0.33 (29%) in optB88-vdW and 0.29 (25%) in RPBE. In rev-vdW-DF2, all of them were too strong. RPBE's error is mostly that of NH₃ and two alkanes, which it binds too weakly or not at all. In rev-vdW-DF2, 7 differences between them of over 0.2 eV (0.61 on average) were 25% off, and 100% had the right sign. So rev-vdW-DF2 missed our pass mark (0.2 eV and 25%, with differences under 50% off and 85% right in sign). Trends between faces are barely tested. No measured case had a halogen, a precursor or a large ligand, or was on Mo or a compound.", "That check is of clean faces. Among spectators only two values were checked, water's binding among O on Ru and CO's barrier to burning among O on Rh (with 0.44 of a layer, against the measured 0.5), and the mean absolute error was 0.18 eV (20% of the mean size) in rev-vdW-DF2, 0.33 (37%) in r²SCAN+rVV10, 0.18 (21%) in optB88-vdW and 0.27 (30%) in RPBE. These are too few for a pass.", "A lower arrangement may exist. A fragment that is no step's reactant has seldom had such a start.", "Of 161 random states and tops on covered faces, a search twice as long from another seed found one lower by over 0.1 eV for 29 (18%), by 1.12 eV at most, and only a higher one for 25. It found one for 1 of the 2 that had none.", "In 14 random cases with no spin in the narrower cells, VASP's r²SCAN+rVV10 gave the saddles' heights over their two ends within 0.008 eV of this program's on average (1.0% of their mean size), and 0.04 eV at worst."], "search": "The learned potential PET-MAD relaxed 72 starts, and then 32 changes to the lowest. Some were set aside, as it broke up (11 starts); it bonded to a spectator (8 starts). Another learned potential relaxed the lowest again. DFT relaxed 4 of the proposed structures.", "reaction": "2 CH4(g) + HI(g) → CH3CHI* + 2.5 H2(g)", "its_energy_eV": {"covered": {"rev-vdW-DF2": 0.74, "r²SCAN+rVV10": 0.61, "optB88-vdW": 0.75, "RPBE": 2.45, "range": "1.84 eV, 162% of their mean size (0.14 eV without RPBE)", "signs": "agree"}}, "in_rev-vdW-DF2": {"bonded": "C to 1 Ru; I to 2 Ru", "bonds_to_the_slab_Å": {"C5–Ru(s)": [2.13], "I7–Ru(s)": [2.74, 2.75]}, "own_bonds_Å": {"C1–H2": 1.1, "C1–H3": 1.1, "C1–H4": 1.1, "C1–C5": 1.51, "C5–H6": 1.1, "C5–I7": 2.28}, "bader_charge_e": 0.09, "bader_charges_e": {"C1": 0.03, "H2": 0.04, "H3": 0.01, "H4": 0.05, "C5": -0.28, "H6": 0.07, "I7": 0.17}, "work_function_eV": {"the_layer_alone": 6.38, "with_it": 5.32}, "wavenumbers_cm-1": "55 71 101 118 219 267 313 361 418 906 964 994 1043 1232 1349 1408 1429 2920 2971 2991 3040", "to_the_nearest_spectators_Å": ["H6–O(l) 2.26", "C1–O(l) 2.83", "H4–O(l) 2.90"], "structure_Å": "C1 0.00 0.00 3.07; H2 -1.06 0.28 2.98; H3 0.35 0.24 4.09; H4 0.06 -1.10 2.95; C5 0.90 0.63 2.04; H6 1.96 0.51 2.32; I7 0.76 2.90 2.26; Ru(s) 0.73 0.60 -0.09; Ru(s) -0.60 2.97 -0.14; Ru(s) 2.07 2.98 -0.15; O(l) 3.34 -0.87 1.20; O(l) -1.89 -0.89 1.17; O(l) -0.64 -3.28 1.18"}, "notes": ["So that value says nothing of the layer's effect, and isn't given."], "run_times": ["a search for a fragment's layers with the learned potential PET-MAD (82 atoms): 707 s on 16 vCPUs (AMD EPYC).", "anneals by molecular dynamics, and relaxations with a learned potential, and not DFT (74 atoms): 107 s on one shared H100.", "relaxations with a learned potential, and not DFT, 2 runs (74 to 81 atoms): 1 s each on one shared H100.", "rev-vdW-DF2 relaxation of a slab in our DFT code, 8 runs (74 to 81 atoms): 36 to 217 s each on 16 vCPUs (AMD EPYC, Intel Xeon).", "rev-vdW-DF2 single point on a slab in our DFT code, with a search for lower electronic states, 4 runs (74 to 81 atoms): 19 to 588 s each on 16 vCPUs (AMD EPYC, Intel Xeon).", "a search for a fragment's poses with the learned potential PET-MAD (71 atoms): 706 s on 16 vCPUs (AMD EPYC).", "a search for a fragment's poses among spectators with the learned potential PET-MAD (81 atoms): 196 s on 16 vCPUs (AMD EPYC).", "r²SCAN+rVV10 single point on a slab in our DFT code, with a search for lower electronic states, 2 runs (74 to 81 atoms): 116 to 154 s each on 16 vCPUs (AMD EPYC).", "optB88-vdW single point on a slab in our DFT code, with a search for lower electronic states, 2 runs (74 to 81 atoms): 38 to 69 s each on 16 vCPUs (AMD EPYC).", "RPBE single point on a slab in our DFT code, with a search for lower electronic states, 2 runs (74 to 81 atoms): 33 to 112 s each on 16 vCPUs (AMD EPYC, Intel Xeon).", "rev-vdW-DF2 force constants of an adsorbate by finite differences in our DFT code, 2 runs (81 atoms): 283 to 462 s each on 16 vCPUs (AMD EPYC)."]}